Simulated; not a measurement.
{"formula": "Sm4GaSbS9", "space_group": "Aea2", "property": "electric field gradients and quadrupole couplings", "method": {"name": "r²SCAN", "program": "our DFT code", "known_error": "In our tests on 74 crystals, 83 quadrupole couplings of various elements lay typically 10% from the measured ones, and within 25% four times in five, though small ones can be far off."}, "notes": ["The gradients are for atoms at rest. Vzz is the tensor's principal value of largest size. A coupling is the size of eQVzz/h, for the isotope's tabulated quadrupole moment Q (Stone, IAEA, INDC(NDS)-0833, 2021). A site's number counts its element's sites in the structure's order.", "Spin–orbit coupling is left out, which can move the gradients at and beside Sb. In our tests it moved some heavy elements' by next to nothing, and Bi's in Bi₂Se₃ by over half.", "Any hyperfine field from the 4f moments of Sm is left out.", "The remaining notes are on the crystal's structure and ground state.", "Sm is calculated as trivalent, with its 4f electrons held in the core, so their moment and levels are left out. Its PAW file is pslibrary's, regenerated with an added f projector that was set by agreement with VASP.", "Sm's empty 4f level may really lie below the conduction band, and narrow the gap.", "The gap in r²SCAN is usually too narrow, unless a real 4f level lies inside it.", "The ground state's values with spin–orbit coupling are our DFT code's without it, plus the changes that VASP finds in r²SCAN, since our DFT code can't add it with our PAW files that hold 4f electrons in the core."], "caution": "Some of these results are doubtful; see the notes after them.", "values": {"sites": {"Sm1": {"Vzz_1e21_V_per_m2": null}, "Sm2": {"Vzz_1e21_V_per_m2": null}, "Sm3": {"Vzz_1e21_V_per_m2": null}, "Sm4": {"Vzz_1e21_V_per_m2": null}, "Ga": {"Vzz_1e21_V_per_m2": -1.94, "asymmetry": 0.72, "isotope": "69Ga", "quadrupole_coupling_size_MHz": 8.02, "highest_NQR_line_MHz": 4.35}, "Sb": {"Vzz_1e21_V_per_m2": -25.9, "asymmetry": 0.67, "Vzz_axis": "at 41° to its shortest bond (to S)", "isotope": "121Sb", "quadrupole_coupling_size_MHz": 340, "highest_NQR_line_MHz": 95.0}, "S1": {"Vzz_1e21_V_per_m2": -3.69, "asymmetry": 0.91, "isotope": "33S", "quadrupole_coupling_size_MHz": 6.19, "highest_NQR_line_MHz": 3.5}, "S2": {"Vzz_1e21_V_per_m2": 8.43, "asymmetry": 0.91, "isotope": "33S", "quadrupole_coupling_size_MHz": 14.1, "highest_NQR_line_MHz": 8.0}, "S3": {"Vzz_1e21_V_per_m2": 8.99, "asymmetry": 0.42, "isotope": "33S", "quadrupole_coupling_size_MHz": 15.1, "highest_NQR_line_MHz": 7.76}, "S4": {"Vzz_1e21_V_per_m2": 1.63, "asymmetry": 0.91, "isotope": "33S", "quadrupole_coupling_size_MHz": 2.73, "highest_NQR_line_MHz": 1.54}, "S5": {"Vzz_1e21_V_per_m2": -11.2, "asymmetry": 1.0, "isotope": "33S", "quadrupole_coupling_size_MHz": 18.8, "highest_NQR_line_MHz": 10.9}, "S6": {"Vzz_1e21_V_per_m2": 12.5, "asymmetry": 0.12, "isotope": "33S", "quadrupole_coupling_size_MHz": 21.0, "highest_NQR_line_MHz": 10.5}, "S7": {"Vzz_1e21_V_per_m2": 8.86, "asymmetry": 0.07, "isotope": "33S", "quadrupole_coupling_size_MHz": 14.9, "highest_NQR_line_MHz": 7.44}, "S8": {"Vzz_1e21_V_per_m2": 5.91, "asymmetry": 0.79, "isotope": "33S", "quadrupole_coupling_size_MHz": 9.91, "highest_NQR_line_MHz": 5.45}, "S9": {"Vzz_1e21_V_per_m2": -1.45, "asymmetry": 0.85, "isotope": "33S", "quadrupole_coupling_size_MHz": 2.44, "highest_NQR_line_MHz": 1.36}, "S10": {"Vzz_1e21_V_per_m2": 1.25, "asymmetry": 0.92, "isotope": "33S", "quadrupole_coupling_size_MHz": 2.1, "highest_NQR_line_MHz": 1.19}}}, "structure": {"cell": {"a": 13.695, "b": 14.084, "c": 14.335}, "sites": [["Sm", "8b", 0.1, 0.1726, 0], ["Sm", "8b", 0.1042, 0.1105, 0.45], ["Sm", "8b", 0.1836, 0.1663, 0.7178], ["Sm", "8b", 0.1864, 0.391, 0.4904], ["Ga", "8b", 0.0917, 0.3956, 0.2271], ["Sb", "8b", 0.1137, 0.4218, 0.7636], ["S", "4a", 0, 0, 0.0067], ["S", "4a", 0, 0, 0.6375], ["S", "8b", 0.0081, 0.1922, 0.8203], ["S", "8b", 0.0692, 0.2533, 0.5752], ["S", "8b", 0.0806, 0.0927, 0.2533], ["S", "8b", 0.1001, 0.4094, 0.9342], ["S", "8b", 0.1883, 0.303, 0.1328], ["S", "8b", 0.1986, 0.4863, 0.3133], ["S", "8b", 0.2454, 0.2332, 0.3853], ["S", "8b", 0.2473, 0.0581, 0.0702]], "relaxed_in": "r²SCAN", "starting_structure": "a measured one from the Crystallography Open Database"}, "ground_state": {"method": "r²SCAN", "program": "our DFT code", "energy_above_hull_meV_per_atom": 0, "magnetic_order_without_4f_moments": "none"}, "notes_on_the_results": {"notes": ["In 10²¹ V/m², Vzz comes out as −12.1 (asymmetry 0.26) at Sm1, −12.3 (asymmetry 0.07) at Sm2, −13.0 (asymmetry 0.18) at Sm3 and −11.3 (asymmetry 0.56) at Sm4. That isn't given as a value, since the 4f electrons are frozen as a round shell, which leaves out their own gradient.", "By Löwdin's projections, Sb's p orbital along the axis of Vzz holds 0.97 electrons, and the two across it 0.73 each on average. These counts move charge from anions to cations, so they compare only between sites with like neighbours, and to about 0.03 electron. In our tests such counts followed large changes of a gradient, but not always those of about 10%.", "Where the asymmetry is near 1, Vzz's sign and axis say little."]}, "run_times": {"this_property": ["Our DFT code, r²SCAN single point with electric field gradients (60 atoms, 32 k-points): 65 s on 16 vCPUs (Intel Xeon).", "Our DFT code, r²SCAN single point (60 atoms, 32 k-points): 98 s on 16 vCPUs (AMD EPYC).", "Together these used 43 vCPU-minutes."]}}